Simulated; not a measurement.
{"formula": "Ba8Ag", "space_group": "I4/mmm", "property": "magnetic ground state among collinear orders", "method": {"name": "r²SCAN", "program": "dft", "known_error": "On metals with no moment on V to Ni or in an f shell in our tests, it told rightly whether a magnet has a net moment or is an antiferromagnet in 4 of 7, gave moments to 7 of 18 that have no magnetic order, and made weak magnets' moments several times too large. Its competing phases and elements may have used any of our builds. Put on one zero, their energies agreed within 0.13 meV per atom in nine of ten, but about one magnetic run in fifty ended in another state."}, "notes": ["The moments are spins alone, and a site's is that within a sphere whose radius is about 0.4 of its atom's shortest bond.", "A label such as Ba1 counts that element's sites, in the structure's order."], "caution": "Some of these results are doubtful; see the notes after them.", "values": {"magnetic_order": "antiferromagnetic", "kind_of_order_is_decided_in_this_method": true, "net_moment_μB_per_formula_unit": 0.0, "site_moments_μB": {"Ba1": [0.09, -0.09], "Ba2": [0.12, -0.12], "Ag": [0.03, -0.03]}}, "structure": {"cell": {"a": 14.713, "c": 4.739}, "sites": [["Ba", "8h", 0.3571, 0.3571, 0], ["Ba", "8i", 0.335, 0, 0], ["Ag", "2a", 0, 0, 0]], "relaxed_in": "r²SCAN", "starting_structure": "a calculated one from the Alexandria database"}, "ground_state": {"method": "r²SCAN", "program": "dft", "energy_above_hull_meV_per_atom": 67}, "notes_on_the_results": {"notes": ["By their coarse meshes of k-points, the list's energies can be several meV off.", "Spins are opposed in all of the Ba2–Ba2 pairs at 4.17 Å and in none of the Ba1–Ba1 pairs at 4.20 Å. Only some starts reach its moments, and DFT often gives such a metal moments that the real one lacks, so this one's may not be real.", "This is the lowest state found from seven collinear starts. The list's distances and energies, per Ba, are from rougher runs with fewer k-points, on the structure relaxed from parallel spins. With the two compared states relaxed and with the full k-points, this state lies 5.0 meV per Ba below the state with weak moments. The list leaves out further states, from −4.0 up."]}}